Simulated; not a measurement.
{"formula": "TiO2", "space_group": "P4_2/mnm", "property": "point defect", "of": {"defect": "interstitial Si"}, "method": {"name": "HSE06 supercell at one k-point, with the atoms relaxed from where r²SCAN left them after a search in PBEsol, and corrected for its size, with r²SCAN's changes of energy in a larger supercell of 192 atoms", "program": "VASP 6.6.1, with our DFT code for the band gap and the permittivities, and pydefect 0.10.1 for the correction", "known_error": "This sort of defect wasn't checked systematically, but donors' levels deeper than 0.1 eV were 0.3 eV from measured ones on average, and anion vacancies' 0.5 eV; those tests had no larger supercell and no relaxation in the hybrid. This method failed a later check on impurities of many sorts, though it would have passed without the cases in Ge. It missed 11 of 52 measured levels, and we allowed at most a fifth. With each missed one put at a band edge, it was off by 17% of the gap on average, and a guess of mid-gap by 24%. That leaves out 54 more, which it hadn't settled or hadn't been run for. Of the 33 in hosts other than Ge it missed 2, and was off by 9%, against that guess's 24%."}, "notes": ["Charges from +4 to 0 were calculated, in a supercell of 78 atoms whose images lie 9.7 Å apart. There, at one mean-value k-point, away from Γ, VASP relaxed 19 defect structures with PBEsol, and then, with r²SCAN, the best at each charge that the defect held. A relaxation stops, often at its first step in the second functional, once it is predicted to gain under 4 meV more in the first or 8 meV in the second, and that gain is counted. One that runs out of steps may have up to 50 meV left. The size correction (after Kumagai and Oba) uses a static permittivity of over 200.", "Each charge's spin was chosen at a k-point that splits degenerate levels, and in PBEsol unless another came close there, so a higher one may be the true one. Only its likeliest places were calculated, so a lower one may have been missed. Only the nearest neighbours are listed, so longer bonds may be left out.", "In such a compound of Ti, HSE06's gap may be too wide as well as too narrow, and the levels' depths err with it.", "The remaining notes are on the crystal's structure and ground state.", "A real form can lie above another if it is made at high pressure or temperature. DFT can also misrank two forms, as r²SCAN puts rutile above anatase, and hcp Co above bcc.", "The gap in r²SCAN is typically 20 to 30% too narrow, by our tests."], "caution": "Some of these results are doubtful; see the notes after them.", "values": {"host_band_gap_eV": 3.4, "stable_charges": null, "transition_levels": [{"charges": "+4/+3", "above_valence_band_eV": 3.34, "below_conduction_band_eV": 0.06}, {"charges": "+3/+2", "above_valence_band_eV": null, "below_conduction_band_eV": null}, {"charges": "+2/+1", "above_valence_band_eV": null, "below_conduction_band_eV": null}, {"charges": "+1/0", "above_valence_band_eV": null, "below_conduction_band_eV": null}]}, "structure": {"cell": {"a": 4.597, "c": 2.954}, "sites": [["Ti", "2a", 0, 0, 0], ["O", "4f", 0.3046, 0.3046, 0]], "relaxed_in": "r²SCAN", "starting_structure": "a measured one from the Crystallography Open Database"}, "ground_state": {"method": "r²SCAN", "program": "our DFT code", "energy_above_hull_meV_per_atom": 14, "magnetic_order": "none"}, "notes_on_the_results": {"notes": ["VASP then relaxed the perfect cell and two of the defect's structures in HSE06, on the same lattice. The perfect cell's atoms moved by up to 0.01 Å, which gained 0.03 eV, and the defect's structures were given the same moves beforehand. The valence-band top is the perfect cell's highest level, moved by r²SCAN's step from its k-point to the true top. The gap of 3.40 eV is HSE06's by our DFT code on r²SCAN's structure, plus the 0.02 eV by which relaxing widened it at the cell's k-point.", "With r²SCAN, VASP also relaxed the states that are stable or nearly so in a larger supercell, of 192 atoms whose images lie 13.0 Å apart, and corrected them likewise. That changed their energies by +0.04 eV at +4 and +0.01 eV at +3. HSE06 wasn't run in that cell, and its energies at those charges are given the same changes.", "As the Fermi level rises through the gap, the defect's charge seems to go from +4 to +3, then +2, then +1, then 0. (+4/+3) lies 3.34 eV above the valence-band top and 0.06 eV below the conduction-band bottom. (+3/+2) isn't settled: at a charge of +2, a further electron may well be held like the one before it, but this method can't show by how much. (+2/+1) isn't settled: at a charge of +2, a further electron may well be held like the one before it, but this method can't show by how much. (+1/0) isn't settled: at a charge of +1, a further electron may well be held like the one before it, but this method can't show by how much. It isn't known whether the defect can turn negative.", "Counting from the valence-band top, the study from r²SCAN's energies, in HSE06's gap of 3.38 eV on r²SCAN's structure, has (+4/+3) at 3.26 eV; (+3/+2) not settled; (+2/+1) not settled; (+1/0) not settled. That study's energy at a charge of +3 isn't plain r²SCAN's, whose self-interaction tends to spread a carrier. The trapped electron's energy is taken from its orbital, as calculated in the same structure without that carrier. Not all of that study's levels are settled.", "At a charge of +3, with one unpaired electron and 73% of the atoms' spin on one Ti, it has 6 O at 1.69 to 1.86 Å. At a charge of +4, it has 6 O at 1.70 to 1.85 Å.", "The defect's own relaxation in HSE06 gained 0.06 eV at +4 and 0.08 eV at +3.", "This defect has no settled list of stable charges in HSE06, so the functionals aren't compared on those, or on whether it has donor or acceptor levels. The one level that can be compared is (+4/+3): r²SCAN and HSE06 put it 96% and 98% of the way up their gaps, and differ by 2% of the gap. Levels that aren't settled in r²SCAN or HSE06 are left out of this comparison, and the functionals may differ more on those. These results aren't independent: the hybrid starts from r²SCAN's structures and spins and tries no other charge, and r²SCAN takes HSE06's band edges. The defect wasn't calculated in DD-RSH-CAM.", "The remaining notes are on the crystal's structure and ground state.", "The crystal lies 14 meV per atom above another structure of this formula, a measured one (COD 7206075) in space group I4_1/amd."]}, "run_times": {"this_property": ["Our DFT code, r²SCAN single point (6 atoms, 144 k-points): 5 s on 4 vCPUs (AMD EPYC).", "Our DFT code, HSE06 single point with band energies (6 atoms, 200 k-points, bands at 3 k-points): 17 s on 16 vCPUs (AMD EPYC).", "Our DFT code, r²SCAN single point with band energies (6 atoms, 490 k-points, bands at 4 k-points): 9 s on 4 vCPUs (Intel Xeon).", "Our DFT code, r²SCAN DFPT Γ-point phonons, permittivity and Born charges with their ground state (6 atoms, 216 k-points, further k-points of its own for the field's response): 23 s on 4 vCPUs (AMD EPYC).", "Our DFT code, r²SCAN DFPT Γ-point phonons with their ground state (6 atoms, 882 k-points): 14 s on 16 vCPUs (AMD EPYC).", "pydefect, finite-size charge corrections, 22 runs: 1 to 8 s each on 4 vCPUs (AMD EPYC), summing to 52 s.", "Its runs, timed or not, include those on the perfect crystal, and the semilocal search for the defect's structures."]}}